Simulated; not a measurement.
{"formula": "PdSO4", "space_group": "C2/c", "property": "infrared spectrum", "method": {"name": "r²SCAN, from the harmonic vibrations at Γ and the Born charges", "program": "dft", "known_error": "In our tests of r²SCAN on 200 measured infrared and Raman lines of 41 crystals, half of the frequencies were within 1.6% and nine in ten within 7%, soft ones worst, but no intensity was compared with a measurement."}, "notes": ["By symmetry, the optical modes are 7Ag + 8Bg, seen in Raman spectra alone; and 9Au + 9Bu, seen in infrared spectra alone.", "The lines are at their harmonic, transverse frequencies. Stability away from Γ wasn't calculated. Only some are described one by one, mostly the strongest. Intensities are areas, averaged over directions and for a mole of the formula as it's written. A relative one has the largest as 100, and is null where symmetry forbids the line. Brackets give the direction of the field that is absorbed. Only the main shares of the kinetic energy are given. A line with no motion named may still stretch bonds.", "The remaining notes are on the crystal's structure and ground state.", "In our tests on compounds of Rh, Ir, Pd, Pt or Au with oxygen or a halogen, the gap in r²SCAN was typically 30 to 50% narrower than HSE06's, which may itself be too wide."], "caution": "Some of these results are doubtful; see the notes after them.", "structure": {"cell": {"a": 7.476, "b": 6.01, "c": 7.693, "beta": 99.64}, "sites": [["Pd", "4c", 0.25, 0.25, 0], ["S", "4e", 0, 0.078, 0.25], ["O", "8f", 0.0135, 0.2176, 0.0933], ["O", "8f", 0.1681, 0.0578, 0.7856]], "relaxed_in": "r²SCAN", "starting_structure": "a calculated one from the Materials Project"}, "values": {"infrared_active_lines": 18, "strongest_line_cm-1": 1025, "its_intensity_km_per_mol": 1678, "total_intensity_km_per_mol": 4966, "highest_polar_longitudinal_frequency_cm-1": 1154, "lines": [{"frequency_cm-1": 103, "symmetry": "Bg", "relative_intensity": null, "raman_active": true, "kinetic_energy": "O 85%, S 15%"}, {"frequency_cm-1": 261, "symmetry": "Au (∥ b)", "relative_intensity": 4, "raman_active": false, "kinetic_energy": "Pd 58%, O 36%"}, {"frequency_cm-1": 341, "symmetry": "Bu (⊥ b)", "relative_intensity": 4, "raman_active": false, "kinetic_energy": "Pd 39%, O 39%, S 22%"}, {"frequency_cm-1": 372, "symmetry": "Bu (⊥ b)", "relative_intensity": 8, "raman_active": false, "kinetic_energy": "O 42%, Pd 39%, S 19%"}, {"frequency_cm-1": 623, "symmetry": "Bu (⊥ b)", "relative_intensity": 7, "raman_active": false, "kinetic_energy": "O 78%, S 20%", "motion": "bends SO₄ groups"}, {"frequency_cm-1": 688, "symmetry": "Bu (⊥ b)", "relative_intensity": 12, "raman_active": false, "kinetic_energy": "O 77%, S 20%", "motion": "bends SO₄ groups"}, {"frequency_cm-1": 1016, "symmetry": "Au (∥ b)", "relative_intensity": 75, "raman_active": false, "kinetic_energy": "O 59%, S 41%", "motion": "stretches S–O antisymmetrically"}, {"frequency_cm-1": 1025, "symmetry": "Bu (⊥ b)", "relative_intensity": 100, "raman_active": false, "kinetic_energy": "O 58%, S 42%", "motion": "stretches S–O antisymmetrically"}, {"frequency_cm-1": 1049, "symmetry": "Bu (⊥ b)", "relative_intensity": 80, "raman_active": false, "kinetic_energy": "O 59%, S 41%", "motion": "stretches S–O antisymmetrically"}, {"frequency_cm-1": 1140, "symmetry": "Bg", "relative_intensity": null, "raman_active": true, "kinetic_energy": "O 57%, S 43%", "motion": "stretches S–O antisymmetrically"}], "all_absorbing_lines_cm-1": [115, 119, 164, 184, 219, 261, 341, 372, 382, 413, 550, 623, 626, 688, 969, 1016, 1025, 1049], "their_relative_intensities": [0, 0, 0, 1, 0, 4, 4, 8, 0, 0, 3, 7, 0, 12, 0, 75, 100, 80]}, "ground_state": {"method": "r²SCAN", "program": "dft", "energy_above_hull_meV_per_atom": 9, "magnetic_order": "none"}, "notes_on_the_results": {"notes": ["The second strongest line, at 1049 cm⁻¹, is 80% as strong as the strongest, so a small error could make them change places.", "The Born charges, as means over directions and each element's atoms, are 1.99 for Pd, 4.37 for S and −1.59 for O.", "The remaining notes are on the crystal's structure and ground state.", "The crystal lies 9 meV per atom above another structure of this formula, one from OQMD in space group P4_2/m."]}, "run_times": {"this_property": ["r²SCAN DFPT Γ-point phonons, permittivity and Born charges with their ground state (12 atoms, 147 k-points, 256-point k-mesh for the field's response in a reduced basis): 4.5 min on 16 vCPUs (AMD EPYC)."]}}